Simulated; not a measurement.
{"formula": "NiRhP6", "space_group": "C2/m", "property": "electric field gradients and quadrupole couplings", "method": {"name": "r²SCAN", "program": "our DFT code", "known_error": "In our tests on 74 crystals, none a known magnet or with a U, 83 quadrupole couplings lay typically 10% from the measured ones, but small ones can be far off, and in four salts with nearly degenerate d orbitals Fe's Mössbauer splittings were mostly 1.6 to 3 times too large."}, "notes": ["The gradients are for atoms at rest. Vzz is the tensor's principal value of largest size. A coupling is the size of eQVzz/h, for the isotope's tabulated quadrupole moment Q (Stone, IAEA, INDC(NDS)-0833, 2021). A site's number counts its element's sites in the structure's order.", "The gradient at Ni is less sure than the known error says. In our repeats of gradients over 0.3 × 10²¹ V/m² that passed our other checks, our DFT code's and VASP's sizes differed by over a quarter at 17 of 48 sites of Ni and 12 of 44 of Ir, against 4% of all others.", "At Rh, P1, P2, P3 and P4, a coarser mesh of k-points may change the gradient by up to a quarter, or by 0.04 × 10²¹ V/m² where it is small.", "The gradients are those of the magnetic state, whose order, uneven filling of the orbitals or slight distortion can give a site a gradient or an asymmetry that the structure's symmetry forbids. Where it makes a site's atoms differ, the largest is given. An NQR line leaves out the hyperfine field of that order, which would split it."], "caution": "Some of these results are doubtful; see the notes after them.", "structure": {"cell": {"a": 11.185, "b": 7.921, "c": 7.924, "beta": 134.86}, "sites": [["Ni", "4e", 0.25, 0.25, 0], ["Rh", "4f", 0.25, 0.25, 0.5], ["P", "4i", 0.1421, 0, 0.2793], ["P", "4i", 0.1463, 0, 0.002], ["P", "8j", 0.0033, 0.3597, 0.8589], ["P", "8j", 0.1407, 0.1446, 0.6454]], "relaxed_in": "r²SCAN", "starting_structure": "a calculated one from the Alexandria database"}, "values": {"sites": {"Ni": {"Vzz_1e21_V_per_m2": -2.22, "asymmetry": 0.8, "Vzz_axis": "at 74° to its shortest bond (to P)", "isotope": "61Ni", "quadrupole_coupling_size_MHz": 8.71, "highest_NQR_line_MHz": 4.79}, "Rh": {"Vzz_1e21_V_per_m2": -2.29, "asymmetry": 0.13}, "P1": {"Vzz_1e21_V_per_m2": 5.97, "asymmetry": 1.0}, "P2": {"Vzz_1e21_V_per_m2": 3.5, "asymmetry": 0.85}, "P3": {"Vzz_1e21_V_per_m2": -5.0, "asymmetry": 0.93}, "P4": {"Vzz_1e21_V_per_m2": -5.01, "asymmetry": 0.93}}}, "ground_state": {"method": "r²SCAN", "program": "our DFT code", "energy_above_hull_meV_per_atom": 27, "magnetic_order": "ferromagnetic", "kind_of_order_is_decided_in_this_method": false}, "notes_on_the_results": {"notes": ["By Löwdin's projections, Ni's d orbitals hold 8.74 electrons, and dxy + dx²−y² − (dxz + dyz)/2 − dz² is −0.09, with z along the axis of Vzz. These counts move charge from anions to cations, so they compare only between sites with like neighbours, and to about 0.03 electron. A positive imbalance makes Vzz more positive, but uneven p orbitals, which aren't counted, often outweigh it.", "Where the asymmetry is near 1, Vzz's sign and axis say little.", "The remaining notes are on the crystal's structure and ground state.", "DFT often gives a metal weak moments that the real one lacks, so this one's may not be real."]}, "run_times": {"this_property": ["Our DFT code, r²SCAN single point with electric field gradients, 2 runs (16 atoms, spin-polarised): 80 s (392 k-points) and 2.1 min (768 k-points) on 16 vCPUs (AMD EPYC).", "Our DFT code, r²SCAN single point (16 atoms, 392 k-points, spin-polarised): 90 s on 16 vCPUs (AMD EPYC).", "Together these used 79 vCPU-minutes."]}}